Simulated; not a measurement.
{"formula": "La5In4", "space_group": "C2/m", "property": "electric field gradients and quadrupole couplings", "method": {"name": "r²SCAN", "program": "dft", "known_error": "In our tests on 74 crystals, none a known magnet or with a U, 83 quadrupole couplings lay typically 10% from the measured ones, but small ones can be far off, and in four salts with nearly degenerate d orbitals Fe's Mössbauer splittings were mostly 1.6 to 3 times too large."}, "notes": ["The gradients are for atoms at rest. Vzz is the tensor's principal value of largest size. A coupling is the size of eQVzz/h, for the isotope's tabulated quadrupole moment Q (Stone, IAEA, INDC(NDS)-0833, 2021). A site's number counts its element's sites in the structure's order.", "Spin–orbit coupling is left out, which can move the gradients at and beside In. In our tests it moved some heavy elements' by next to nothing, and Bi's in Bi₂Se₃ by over half.", "The gradients are those of the magnetic state, whose order, uneven filling of the orbitals or slight distortion can give a site a gradient or an asymmetry that the structure's symmetry forbids. Where it makes a site's atoms differ, the largest is given. An NQR line leaves out the hyperfine field of that order, which would split it."], "caution": "Some of these results are doubtful; see the notes after them.", "values": {"sites": {"La1": {"Vzz_1e21_V_per_m2": 27.3, "asymmetry": 0.44, "isotope": "139La", "quadrupole_coupling_size_MHz": 136, "highest_NQR_line_MHz": 28.5}, "La2": {"Vzz_1e21_V_per_m2": -3.45, "asymmetry": 0.29, "isotope": "139La", "quadrupole_coupling_size_MHz": 17.2, "highest_NQR_line_MHz": 3.65}, "La3": {"Vzz_1e21_V_per_m2": -5.93, "asymmetry": 0.2, "isotope": "139La", "quadrupole_coupling_size_MHz": 29.5, "highest_NQR_line_MHz": 6.3}, "In1": {"Vzz_1e21_V_per_m2": -8.78, "asymmetry": 0.63, "Vzz_axis": "along b", "isotope": "115In", "quadrupole_coupling_size_MHz": 164, "highest_NQR_line_MHz": 26.4}, "In2": {"Vzz_1e21_V_per_m2": -6.39, "asymmetry": 0.17, "Vzz_axis": "along b", "isotope": "115In", "quadrupole_coupling_size_MHz": 119, "highest_NQR_line_MHz": 19.8}}}, "structure": {"cell": {"a": 11.773, "b": 5.007, "c": 11.255, "beta": 114.2}, "sites": [["La", "2a", 0, 0, 0], ["La", "4i", 0.0919, 0, 0.3907], ["La", "4i", 0.2502, 0, 0.8232], ["In", "4i", 0.3765, 0, 0.3877], ["In", "4i", 0.4401, 0, 0.1593]], "relaxed_in": "r²SCAN", "starting_structure": "a calculated one from the Alexandria database"}, "ground_state": {"method": "r²SCAN", "program": "dft", "energy_above_hull_meV_per_atom": 34, "magnetic_order": "ferromagnetic"}, "notes_on_the_results": {"notes": ["By Löwdin's projections, In1's p orbital along the axis of Vzz holds 0.89 electrons, and the two across it 0.76 each on average; In2's p orbital along the axis of Vzz holds 0.87 electrons, and the two across it 0.79 each on average. These counts move charge from anions to cations, so they compare only between sites with like neighbours, and to about 0.03 electron. In our tests an imbalance of under 0.2 electron followed the gradient poorly.", "At La1, La2 and La3, a coarser mesh of k-points may change the gradient by up to a quarter, or by 0.04 × 10²¹ V/m² where it is small.", "The remaining notes are on the crystal's structure and ground state.", "DFT often gives a metal weak moments that the real one lacks, so this one's may not be real."]}, "run_times": {"this_property": ["r²SCAN single point with electric field gradients, 2 runs (9 atoms, spin-polarised): 1.8 min (675 k-points) and 2.5 min (1,512 k-points) on 16 vCPUs (AMD EPYC).", "r²SCAN single point (9 atoms, 288 k-points, spin-polarised): 60 s on 16 vCPUs (AMD EPYC).", "Together these used 84 vCPU-minutes."]}}